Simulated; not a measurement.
{"formula": "K2SrBe2F8", "space_group": "R-3m", "property": "Seebeck coefficient against doping and temperature", "of": {"carriers": "holes"}, "method": {"name": "Boltzmann equation at a constant relaxation time, on HSE06's bands with spin–orbit coupling, as our own script fitted them to its levels and r²SCAN's", "program": "The DFT code and BoltzTraP2 26.3.1", "known_error": "In our only tests with gaps over 1 eV in r²SCAN, on three oxides and TiCoSb, whose gaps reach 2.2 eV, it fell short of all 14 measured coefficients, typically by a third."}, "notes": ["BoltzTraP2 interpolated the bands from 62 k-points that symmetry leaves distinct, and misses further points near the edges by about 1 meV.", "Each mass is that of one parabolic band with as many holes and the same conductivity or Seebeck coefficient.", "The values without an axis are for grains of all orientations side by side.", "While one sign of carrier conducts, the coefficient depends on how the relaxation time changes with energy, and not on its length. The second set of values has scattering in proportion to the density of states, which in doped crystals missed measurements by more, nearly always falling short, and sometimes had the wrong sign.", "Doping only moves the Fermi level in the static crystal's bands, which is crude at 10²¹ per cm³. Phonon drag and polarons are left out, and whether the crystal can be so doped or so heated isn't calculated.", "The remaining notes are on the crystal's structure and ground state.", "The gap of a halide in r²SCAN is typically 25 to 35% too narrow, by our tests."], "caution": "Some of these results are doubtful; see the notes after them.", "values": {"net_doping_per_cm3": [1e+18, 1e+19, 1e+20, 1e+21], "seebeck_coefficient_microvolt_per_K": {"300 K": [805, 607, 409, 218], "600 K": [874, 676, 478, 281], "900 K": [924, 726, 528, 331]}, "seebeck_coefficient_with_scattering_by_density_of_states_microvolt_per_K": {"300 K": [734, 536, 340, 163], "600 K": [848, 650, 453, 260], "900 K": [906, 708, 510, 314]}, "seebeck_coefficient_by_axis_microvolt_per_K": {"a": {"300 K": [824, 626, 428, 236], "600 K": [892, 694, 496, 298], "900 K": [943, 745, 546, 349]}, "c": {"300 K": [777, 578, 381, 188], "600 K": [836, 637, 439, 240], "900 K": [869, 671, 473, 274]}}, "conductivity_over_relaxation_time_1e18_per_ohm_m_s": {"300 K": [0.0018, 0.018, 0.18, 1.6], "600 K": [0.0011, 0.011, 0.11, 1.1], "900 K": [0.00088, 0.0088, 0.087, 0.85]}, "conductivity_over_relaxation_time_by_axis_1e18_per_ohm_m_s": {"a": {"300 K": [0.0016, 0.016, 0.16, 1.5], "600 K": [0.0012, 0.012, 0.12, 1.2], "900 K": [0.00099, 0.0099, 0.099, 0.97]}, "c": {"300 K": [0.0021, 0.021, 0.21, 1.8], "600 K": [0.001, 0.011, 0.1, 0.97], "900 K": [0.00065, 0.0065, 0.065, 0.61]}}, "fermi_level_below_the_valence_band_top_eV": {"300 K": [-0.18, -0.12, -0.06, 0.0], "600 K": [-0.42, -0.31, -0.19, -0.06], "900 K": [-0.69, -0.51, -0.33, -0.15]}, "conductivity_mass_in_electron_masses": {"300 K": [16, 16, 16, 17], "600 K": [25, 25, 25, 26], "900 K": [32, 32, 32, 33]}, "seebeck_mass_in_electron_masses": {"300 K": [11, 11, 11, 11], "600 K": [9.6, 9.6, 9.6, 9.4], "900 K": [9.4, 9.4, 9.4, 9.4]}, "highest_power_factor_over_relaxation_time_1e10_W_per_m_K2_s": {"300 K": 7.7, "600 K": 8.6, "900 K": 9.3}, "doping_at_that_power_factor_per_cm3": {"300 K": 1e+21, "600 K": 1e+21, "900 K": 1e+21}, "seebeck_coefficient_at_that_power_factor_microvolt_per_K": {"300 K": 218, "600 K": 281, "900 K": 331}, "gap_of_these_bands_eV": 9.67}, "structure": {"cell": {"a": 5.368, "c": 20.433}, "sites": [["K", "6c", 0, 0, 0.2016], ["Sr", "3a", 0, 0, 0], ["Be", "6c", 0, 0, 0.4024], ["F", "6c", 0, 0, 0.327], ["F", "18h", 0.1576, 0.8424, 0.573]], "relaxed_in": "r²SCAN", "starting_structure": "a calculated one from the Materials Project"}, "ground_state": {"method": "r²SCAN", "program": "dft", "energy_above_hull_meV_per_atom": 0, "magnetic_order": "none"}, "notes_on_the_results": {"notes": ["The holes are so heavy that they may hop rather than move in bands, which the calculation assumes.", "The bands are r²SCAN's, corrected by a fit to HSE06's own levels at 46 k-points. Near the edges the fit misses a point that is left out of it by about 2 meV, on average.", "The bands have a gap of 9.67 eV, against a gap of 8.36 eV in r²SCAN with spin–orbit coupling.", "Within 0.3 eV of their top, the valence bands have maxima at the zone-boundary point k = (0, 0, 1.5) (one valley), at the zone-boundary point k = (0, 0, 1.5) (one valley, 0.03 eV lower), at Γ (one valley, 0.14 eV lower), at the zone-boundary point k = (0, 0, 1.5) (one valley, 0.20 eV lower) and further off at other points. Here k is in the reciprocal axes of the conventional cell. Valleys with a barrier of under 15 meV between them count as one.", "The highest power factor is sought among the dopings of 10¹⁷ to 10²¹ per cm³ that give the coefficient the carriers' own sign, and leave the Fermi level within 0.5 eV of the gap. At 300, 600 and 900 K it is still rising at one of those limits."]}, "run_times": {"this_property": ["r²SCAN+SOC single point with band energies, 4 runs (13 atoms, 108 k-points): from 8 s (bands at 8 k-points) to 13 s (bands at 58 k-points) on 16 vCPUs (AMD EPYC), summing to 42 s.", "Gaussian-process model of a hybrid's correction to the bands, 3 runs: 1 to 2 s each on 4 vCPUs (AMD EPYC), summing to 5 s.", "HSE06+SOC single point with band energies, 2 runs (13 atoms, 25 k-points, light settings): 78 s (bands at 18 k-points) and 1.7 min (bands at 23 k-points) on 16 vCPUs (AMD EPYC).", "BoltzTraP2, band interpolation and Boltzmann transport (13 atoms, 14 bands, 62 irreducible k-points): 10 s on 4 vCPUs (AMD EPYC).", "BoltzTraP2, band interpolation and search for valleys (13 atoms, 14 bands, 62 irreducible k-points): 3 s on 4 vCPUs (AMD EPYC).", "Together these used 61 vCPU-minutes."]}}